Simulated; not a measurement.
{"formula": "LiAl3", "space_group": "Pm-3m", "property": "the elastic constants, and the bulk, shear and Young's moduli", "method": {"name": "small strains, starting from the crystal as relaxed in RPBE", "program": "our DFT code", "run_in": "RPBE", "as_run": ["Our DFT code strained the relaxed crystal, in RPBE."], "in_general": "The cell is strained slightly along each independent direction, its atoms are relaxed, and the elastic constants are read from the stresses, in the ground state's own method and magnetic order. The moduli are Hill's means for a dense polycrystal at 0 K. They say how a perfect crystal gives at first, and nothing of when it yields or breaks. Our DFT code, VASP or ABINIT gives the forces and stresses, and our own scripts fit the constants to them. Outside our DFT code they also relax the atoms, and they correct VASP's stress for its cutoff."}, "notes": ["Our DFT code strained the relaxed crystal, in RPBE."], "structure": {"cell": {"a": 4.056}, "sites": [["Li", "1a", 0, 0, 0], ["Al", "3c", 0, 0.5, 0.5]], "relaxed_in": "RPBE", "starting_structure": "a calculated one from the Materials Project"}, "values": {"bulk_modulus_in_GPa": 62, "shear_modulus_in_GPa": 42, "Young's_modulus_in_GPa": 102}, "notes_on_the_results": {"notes": ["Elastic constants in GPa (atoms relaxed under strains of about 2%): C₁₁ = 127, C₁₂ = 29.6, C₄₄ = 37.7.", "A polycrystal, by Hill's mean: bulk modulus 61.9 GPa, shear modulus 41.7 GPa, Young's modulus 102 GPa, Poisson's ratio 0.23."]}, "run_times": {"this_calculation": ["Our DFT code, RPBE relaxation in a fixed cell for the elastic constants, 2 runs (4 atoms, 18×18×18 k-mesh, 1 step): 4 s each on 16 vCPUs (AMD EPYC)."]}}